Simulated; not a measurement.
{"formula": "Ti3ZnN", "space_group": "Cmcm", "property": "phonon spectrum", "method": {"name": "harmonic phonons by finite displacements in r²SCAN", "program": "The DFT code for the forces and phonopy 4.13 for the interpolation, with our own scripts for the force constants and sums", "known_error": "In our tests on crystals that r²SCAN makes metals without moments, the entropy at 298 K was typically 2% from the measured one and at worst 13% too low (13 crystals), the highest optical frequency at Γ, without any longitudinal shift, typically 4% and at worst 14% (14), and the zone's boundary wasn't tested."}, "notes": ["The force constants are from frozen waves at 12 distinct wavevectors, on a superlattice that is at least 14 Å across.", "The electrons are smeared by 0.15 eV, which weakens any anomaly that comes from the Fermi surface.", "The sums over the modes are given whether or not the crystal survives to each temperature, and leave out anharmonicity, thermal expansion and the electrons' part.", "The k-points can move a metal's low modes far: in our tests a denser mesh raised one by half in one metal, and made a large imaginary one real in another.", "An instability that the Fermi surface causes between the calculated wavevectors could be missed, as could a weak one to a uniform strain.", "The Debye temperature is that of a Debye spectrum with the same mean frequency, and can lie far from the usual one, which rests on the sound waves.", "The dispersion's lines are in the reciprocal axes of the conventional cell, and run from Γ up to the wave that doubles the primitive cell. A point with * is interpolated, which is least sure for the lowest branches, and can make a real mode imaginary.", "Wavevectors q are in the reciprocal axes of the conventional cell. After ≡ comes the shortest equivalent one."], "values": {"has_imaginary_modes": false, "highest_frequency_cm-1": 613, "optical_frequencies_at_gamma_cm-1": [135, 151, 154, 164, 167, 181, 182, 206, 217, 227, 228, 234, 235, 252, 256, 263, 279, 282, 287, 338, 358, 541, 543, 555, 558, 611, 613], "frequencies_at_zone_boundary_cm-1": {"q = (0, 0, 1/2)": [84, 84, 86, 86, 134, 134, 176, 176, 176, 176, 199, 199, 224, 224, 239, 239, 264, 264, 269, 269, 283, 283, 346, 346, 542, 542, 555, 555, 611, 611], "q = (1/2, 1/2, 0)": [94, 102, 146, 160, 166, 166, 182, 203, 214, 231, 235, 236, 239, 244, 244, 250, 254, 261, 266, 294, 301, 306, 310, 352, 523, 535, 558, 560, 600, 608], "q = (1/2, 1/2, 1/2)": [96, 96, 151, 151, 169, 169, 190, 190, 222, 222, 236, 236, 243, 243, 248, 248, 256, 256, 277, 277, 302, 302, 334, 334, 527, 527, 558, 558, 602, 602], "q = (1, 0, 1/2) ≡ (0, 1, 1/2)": [98, 98, 135, 135, 136, 136, 159, 159, 203, 203, 209, 209, 227, 227, 235, 235, 267, 267, 273, 273, 276, 276, 345, 345, 534, 534, 556, 556, 609, 609], "q = (1, 0, 0) ≡ (0, 1, 0)": [116, 116, 124, 127, 127, 137, 153, 157, 177, 182, 214, 229, 234, 240, 242, 248, 250, 258, 270, 270, 277, 284, 339, 357, 525, 540, 556, 562, 606, 613]}, "dispersion_cm-1": {"(ζ, 0, 0)": {"ζ = 0": [0, 0, 0, 135, 151, 154, 164, 167, 181, 182, 206, 217, 227, 228, 234, 235, 252, 256, 263, 279, 282, 287, 338, 358, 541, 543, 555, 558, 611, 613], "ζ = 1/2*": [97, 102, 152, 158, 165, 167, 182, 202, 209, 230, 232, 233, 241, 243, 246, 251, 252, 265, 265, 293, 301, 306, 312, 354, 523, 535, 557, 561, 600, 608], "ζ = 1": [116, 116, 124, 127, 127, 137, 153, 157, 177, 182, 214, 229, 234, 240, 242, 248, 250, 258, 270, 270, 277, 284, 339, 357, 525, 540, 556, 562, 606, 613]}, "(0, ζ, 0)": {"ζ = 0": [0, 0, 0, 135, 151, 154, 164, 167, 181, 182, 206, 217, 227, 228, 234, 235, 252, 256, 263, 279, 282, 287, 338, 358, 541, 543, 555, 558, 611, 613], "ζ = 1/2*": [67, 69, 94, 138, 140, 148, 153, 170, 170, 178, 214, 222, 235, 235, 244, 245, 252, 254, 256, 281, 281, 284, 338, 356, 535, 541, 555, 560, 608, 613], "ζ = 1": [116, 116, 124, 127, 127, 137, 153, 157, 177, 182, 214, 229, 234, 240, 242, 248, 250, 258, 270, 270, 277, 284, 339, 357, 525, 540, 556, 562, 606, 613]}, "(0, 0, ζ)": {"ζ = 0": [0, 0, 0, 135, 151, 154, 164, 167, 181, 182, 206, 217, 227, 228, 234, 235, 252, 256, 263, 279, 282, 287, 338, 358, 541, 543, 555, 558, 611, 613], "ζ = 1/4*": [44, 45, 74, 118, 122, 166, 172, 173, 179, 179, 192, 218, 220, 227, 235, 238, 254, 258, 274, 275, 279, 286, 340, 354, 541, 542, 555, 557, 611, 612], "ζ = 1/2": [84, 84, 86, 86, 134, 134, 176, 176, 176, 176, 199, 199, 224, 224, 239, 239, 264, 264, 269, 269, 283, 283, 346, 346, 542, 542, 555, 555, 611, 611]}}, "density_of_states": {"bin_width_cm-1": 40, "percent_of_modes": [0, 1, 7, 9, 12, 17, 20, 7, 6, 0, 0, 0, 0, 13, 1, 6]}, "mean_frequency_cm-1": 289, "mean_frequency_by_element_cm-1": {"Ti": 249, "Zn": 167, "N": 531}, "debye_temperature_of_the_mean_frequency_K": 555, "widest_gap_cm-1": 164, "branch_groups": [{"branches": 24, "range_cm-1": [0, 358], "kinetic_energy_percent": {"Ti": 72, "Zn": 25}}, {"branches": 2, "range_cm-1": [522, 545], "kinetic_energy_percent": {"N": 91}}, {"branches": 2, "range_cm-1": [554, 562], "kinetic_energy_percent": {"N": 89, "Ti": 11}}, {"branches": 2, "range_cm-1": [592, 613], "kinetic_energy_percent": {"N": 90, "Ti": 10}}], "zero_point_energy_meV_per_atom": 53.8, "vibrational_free_energy_meV_per_atom": {"50 K": 54, "100 K": 52, "200 K": 42, "298 K": 23, "600 K": -73, "1000 K": -258}, "vibrational_entropy_J_per_K_mol_atoms": {"50 K": 0.9, "100 K": 4.9, "200 K": 14.4, "298 K": 22.2, "600 K": 37.9, "1000 K": 50.3}, "isochoric_heat_capacity_J_per_K_mol_atoms": {"50 K": 2.7, "100 K": 9.6, "200 K": 17.6, "298 K": 20.8, "600 K": 23.7, "1000 K": 24.5}, "isochoric_specific_heat_at_298_K_J_per_g_K": 0.467, "mean_on_site_force_constant_N_per_m": {"Ti": 196, "Zn": 119, "N": 242}, "rms_displacement_along_one_axis_at_298_K_Å": {"Ti": 0.064, "Zn": 0.076, "N": 0.064}, "rms_displacement_along_one_axis_at_0_K_Å": {"Ti": 0.04, "Zn": 0.042, "N": 0.05}, "rms_displacement_by_axis_at_298_K_Å": {"Ti": {"a": 0.062, "b": 0.065, "c": 0.064}, "Zn": {"a": 0.088, "b": 0.07, "c": 0.067}, "N": {"a": 0.061, "b": 0.067, "c": 0.063}}}, "structure": {"cell": {"a": 3.064, "b": 10.632, "c": 8.292}, "sites": [["Ti", "4c", 0, 0.0386, 0.25], ["Ti", "8f", 0, 0.3746, 0.0417], ["Zn", "4c", 0, 0.7459, 0.25], ["N", "4a", 0, 0, 0]], "relaxed_in": "r²SCAN", "starting_structure": "a calculated one from the Materials Project"}, "ground_state": {"method": "r²SCAN", "program": "dft", "energy_above_hull_meV_per_atom": 0, "magnetic_order": "none"}, "notes_on_the_results": {"notes": ["The zone's boundary is listed only where a wave doubles the cell. The softest mode there has 57% of its kinetic energy on Ti and 38% on Zn, and moves the atoms mostly along a. Zn moves furthest."]}, "run_times": {"this_property": ["r²SCAN single point (10 atoms, 768 k-points): 57 s on 4 vCPUs (Intel Xeon).", "r²SCAN single point, 87 runs: from 17 s (10 atoms, 768 k-points) to 12 min (60 atoms, 128 k-points) on 16 vCPUs, summing to 4.7 h.", "phonopy, phonon spectrum and thermal properties from given force constants (10 atoms): 2 s on 4 vCPUs (AMD EPYC).", "phonopy, phonon density of states from given force constants (10 atoms): 2 s on 4 vCPUs (AMD EPYC).", "phonopy, phonon dispersion from given force constants (10 atoms): 1 s on 4 vCPUs (AMD EPYC).", "Together these used 76 vCPU-hours."]}}